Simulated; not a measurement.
{"formula": "SrHfGeO5", "space_group": "C2/c", "property": "Seebeck coefficient against doping and temperature", "of": {"carriers": "electrons"}, "method": {"name": "Boltzmann equation at a constant relaxation time, on r²SCAN's bands with spin–orbit coupling", "program": "The DFT code and BoltzTraP2 26.3.1", "known_error": "In our only tests with gaps over 1 eV in r²SCAN, on three oxides and TiCoSb, whose gaps reach 2.2 eV, it fell short of all 14 measured coefficients, typically by a third."}, "notes": ["BoltzTraP2 interpolated the bands from 445 k-points that symmetry leaves distinct, and misses further points near the edges by about 2 meV.", "Each mass is that of one parabolic band with as many electrons and the same conductivity or Seebeck coefficient.", "The values without an axis are for grains of all orientations side by side. In so low a symmetry the axes are the conductivity's principal ones, which are found anew at each doping and temperature.", "While one sign of carrier conducts, the coefficient depends on how the relaxation time changes with energy, and not on its length. The second set of values has scattering in proportion to the density of states, which in doped crystals missed measurements by more, nearly always falling short, and sometimes had the wrong sign.", "The highest power factor is sought among the dopings of 10¹⁷ to 10²¹ per cm³ that give the coefficient the carriers' own sign, and leave the Fermi level within 0.5 eV of the gap.", "Doping only moves the Fermi level in the static crystal's bands, which is crude at 10²¹ per cm³. Phonon drag and polarons are left out, and whether the crystal can be so doped or so heated isn't calculated.", "The remaining notes are on the crystal's structure and ground state.", "The gap in r²SCAN is typically 20 to 30% too narrow, by our tests."], "caution": "Some of these results are doubtful; see the notes after them.", "values": {"net_doping_per_cm3": [1e+18, 1e+19, 1e+20, 1e+21], "seebeck_coefficient_microvolt_per_K": {"300 K": [-392, -202, -64, null], "600 K": [-483, -288, -117, null], "900 K": [-537, -341, -159, null]}, "seebeck_coefficient_with_scattering_by_density_of_states_microvolt_per_K": {"300 K": [-341, -158, -38, null], "600 K": [-431, -238, -76, null], "900 K": [-482, -286, -110, null]}, "seebeck_coefficient_by_axis_microvolt_per_K": {"best conducting": {"300 K": [-392, -202, -64, null], "600 K": [-483, -288, -118, null], "900 K": [-538, -341, -159, null]}, "second": {"300 K": [-392, -202, -63, null], "600 K": [-482, -287, -117, null], "900 K": [-536, -340, -158, null]}, "third": {"300 K": [-392, -202, -64, null], "600 K": [-483, -288, -118, null], "900 K": [-538, -341, -160, null]}}, "conductivity_over_relaxation_time_1e18_per_ohm_m_s": {"300 K": [0.061, 0.6, 5.6, null], "600 K": [0.058, 0.57, 5.4, null], "900 K": [0.055, 0.55, 5.2, null]}, "conductivity_over_relaxation_time_by_axis_1e18_per_ohm_m_s": {"best conducting": {"300 K": [0.069, 0.68, 6.3, null], "600 K": [0.065, 0.65, 6.1, null], "900 K": [0.062, 0.62, 5.9, null]}, "second": {"300 K": [0.063, 0.62, 5.8, null], "600 K": [0.06, 0.6, 5.6, null], "900 K": [0.057, 0.56, 5.3, null]}, "third": {"300 K": [0.051, 0.5, 4.7, null], "600 K": [0.048, 0.48, 4.5, null], "900 K": [0.046, 0.46, 4.3, null]}}, "fermi_level_above_the_conduction_band_bottom_eV": {"300 K": [-0.05, 0.02, 0.16, null], "600 K": [-0.16, -0.04, 0.15, null], "900 K": [-0.29, -0.11, 0.12, null]}, "conductivity_mass_in_electron_masses": {"300 K": [0.46, 0.47, 0.5, null], "600 K": [0.49, 0.49, 0.52, null], "900 K": [0.51, 0.52, 0.54, null]}, "seebeck_mass_in_electron_masses": {"300 K": [0.45, 0.45, 0.47, null], "600 K": [0.46, 0.46, 0.47, null], "900 K": [0.47, 0.47, 0.48, null]}, "highest_power_factor_over_relaxation_time_1e10_W_per_m_K2_s": {"300 K": 2.8, "600 K": 7.5, "900 K": 13}, "doping_at_that_power_factor_per_cm3": {"300 K": 3e+19, "600 K": 7e+19, "900 K": 1e+20}, "seebeck_coefficient_at_that_power_factor_microvolt_per_K": {"300 K": -131, "600 K": -136, "900 K": -141}, "gap_of_these_bands_eV": 4.34}, "structure": {"cell": {"a": 6.971, "b": 9.315, "c": 7.512, "beta": 113.49}, "sites": [["Sr", "4e", 0, 0.3304, 0.25], ["Hf", "4a", 0, 0, 0], ["Ge", "4e", 0, 0.6827, 0.25], ["O", "4e", 0, 0.074, 0.25], ["O", "8f", 0.1006, 0.2095, 0.6143], ["O", "8f", 0.1856, 0.4344, 0.9128]], "relaxed_in": "r²SCAN", "starting_structure": "a calculated one from the Alexandria database"}, "ground_state": {"method": "r²SCAN", "program": "dft", "energy_above_hull_meV_per_atom": 0, "magnetic_order": "none"}, "notes_on_the_results": {"notes": ["The bands have a gap of 4.34 eV, against a gap of 4.35 eV without spin–orbit coupling.", "Within 0.3 eV of their bottom, the conduction bands have minima at Γ (one valley).", "A null Seebeck coefficient at one doping is where the Fermi level would lie over 0.5 eV beyond the gap, which wasn't calculated."]}, "run_times": {"this_property": ["r²SCAN+SOC single point with band energies, 4 runs (16 atoms, 45 k-points): from 23 s (bands at 54 k-points) to 54 s (bands at 159 k-points) on 16 vCPUs (AMD EPYC), summing to 2.9 min.", "BoltzTraP2, band interpolation and Boltzmann transport (16 atoms, 12 bands, 445 irreducible k-points): 6 s on 4 vCPUs (AMD EPYC).", "BoltzTraP2, band interpolation and search for valleys (16 atoms, 12 bands, 445 irreducible k-points): 3 s on 4 vCPUs (AMD EPYC).", "Together these used 48 vCPU-minutes."]}}